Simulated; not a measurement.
{"formula": "P2Se", "space_group": "Pm", "property": "spin–orbit splittings at the band edges", "method": {"name": "r²SCAN with spin–orbit coupling", "program": "dft", "known_error": "In our tests on 11 semiconductors with no atom heavier than tellurium, r²SCAN's split-off energies were typically 5% under the measured ones (in Carrier and Wei, arXiv:cond-mat/0403409), while its gaps are usually too narrow, and its spin splittings have had only one test against measurement (Sakano et al., arXiv:1205.3005)."}, "notes": ["The bands, and so the gap, were made self-consistent with spin–orbit coupling, with no atom moved.", "Coordinates of k are in the reciprocal axes of the conventional cell."], "caution": "The crystal's structure or ground state is in some doubt; see the notes after the results.", "values": {"r²SCAN_gap_without_the_coupling_eV": 0.9, "r²SCAN_gap_with_the_coupling_eV": 0.87, "valence_top_at": "near k = (0.29, 0, −0.38)", "conduction_bottom_at": "near k = (0, 0.37, 0)", "valence_spin_splitting_meV": 51, "conduction_spin_splitting_meV": 13}, "structure": {"cell": {"a": 5.523, "b": 3.323, "c": 8.045, "beta": 98.39}, "sites": [["P", "1a", 0, 0, 0], ["P", "1a", 0.2822, 0, 0.8255], ["P", "1b", 0.1106, 0.5, 0.1788], ["P", "1b", 0.5217, 0.5, 0.207], ["Se", "1a", 0.579, 0, 0.4062], ["Se", "1b", 0.0982, 0.5, 0.6541]], "relaxed_in": "r²SCAN+rVV10", "starting_structure": "a calculated one from the Alexandria database"}, "ground_state": {"method": "r²SCAN+rVV10", "program": "dft", "energy_above_hull_meV_per_atom": 69, "magnetic_order": "none"}, "notes_on_the_results": {"notes": ["Without the coupling, neither edge is a threefold level that lies clear of the other bands, so no split-off energy is given.", "Spins at the valence edge: the band's two branches lie 51 meV apart, with their spins along [0 1 0]. The edge is a valley away from the k-points at which time reversal makes them meet, so it has no linear coefficient. Of such points the band comes nearest to the edge at the zone-boundary point k = (0.5, 0, −0.5), 78 meV lower, near which its branches part by 2αk, with α of 0.14 eV Å along [2 0 −3], under 0.05 along [0 1 0], and next to nothing at right angles to both.", "Spins at the conduction edge: the band's two branches lie 13 meV apart, with their spins roughly along [0 0 1]. The edge is a valley away from the k-points at which time reversal makes them meet, so it has no linear coefficient. Of such points the band comes nearest to the edge at the zone-boundary point k = (0.5, 0.5, −0.5), 294 meV higher, near which its branches part by 2αk, with α of 0.11 eV Å across [1 0 0] and next to nothing along it.", "The remaining notes are on the crystal's structure and ground state.", "At its size, the gap in r²SCAN+rVV10 is typically 20 to 40% too narrow, by our tests, and can be under half the real one."]}, "run_times": {"this_property": ["r²SCAN single point, 2 runs (6 atoms): 6 s (60 k-points) and 16 s (252 k-points) on 4 vCPUs (Intel Xeon).", "r²SCAN single point with band energies (6 atoms, 150 k-points, bands at 245 k-points): 9 s on 16 vCPUs (Intel Xeon).", "r²SCAN single point with band energies, 2 runs (6 atoms, 150 k-points): 9 s (bands at 11 k-points) and 12 s (bands at 45 k-points) on 4 vCPUs (Intel Xeon).", "r²SCAN+SOC single point with band energies (6 atoms, 100 k-points, with a search for the band edges over many further k-points): 23 s on 16 vCPUs (Intel Xeon).", "Together these used 11 vCPU-minutes."]}}